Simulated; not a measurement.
{"property": "migration barrier of a dopant or an impurity", "host": "GeO2", "host_structure": "α-quartz", "guest": "Ru", "defect": "interstitial Ru", "charge": 2, "unpaired_electrons": 2, "choice_of_charge": "A rough first look in r²SCAN tried the charges +4, +3, +2 and +1. This one was taken as the lowest of those over part of the gap. It needn't be the stable one at a given Fermi level.", "definition": "The highest point of the lowest path that was found on which the guest can travel without end in at least one direction, counted from the defect's lowest form (a form is a relaxed local minimum), at a fixed charge and spin. As for diffusion in equilibrium, the path needn't pass through that form, though a guest that starts there has to get out of it first. The guest may take a host atom's site while that atom stays beside it (within 3.3 Å for the lowest form, unless the path has a lower one, and about 4.7 Å on the way, or 0.3 Å more in the larger cell). It leaves out the energy to form the defect, and any trapping at others.", "method": "Plane-wave PAW DFT in our DFT code, on the host's r²SCAN lattice, with the supercell fixed and all atoms free. Forms were relaxed from many starts and joined by climbing-image elastic bands, in r²SCAN at 420 eV, in 72 sites with one mean-value k-point. The search then went on from its low forms and hops in 243 sites with the Γ point. In all it took 404 relaxations and 290 bands in r²SCAN. r²SCAN's barrier is from single points on the deciding structures, at 520 eV with one mean-value k-point. HSE06's adds to each of those the change from r²SCAN to HSE06 in the 72-site cell, where both relaxed the forms and the bands. HSE06 had no search of its own. The number of unpaired electrons was held, and a path on which it changes could be lower. A charged cell has a uniform background, and no correction, which would nearly cancel in a barrier. There is no zero-point, thermal, spin–orbit or added dispersion term.", "known_errors": "Against measured barriers of interstitials, r²SCAN missed 13 in covalent semiconductors, mostly silicon, by 0.11 eV on average (at worst 0.75 too low); 5 of H, Li and He in TiO₂, SnO₂ and In₂O₃ by 0.42 eV on average (at worst 1.15 too low); and 10 loosely measured ones, most in nitrides, by 0.43 eV on average (at worst 1.15 too low). HSE06 did about as well. None was of a halogen or in HfO₂, ZrO₂ or Al₂O₃, and a measured barrier can include trapping or be along a harder direction. The search can miss a lower form or path. A second one, with other random starts and twice the effort, moved 3 of 97 barriers by over 0.1 eV. VASP, on the same structures, came within 0.02 eV of 18 r²SCAN barriers of closed-shell defects in hosts with a gap, on average, and 0.11 at worst.", "doubts": ["Some of these results are doubtful; see the notes after them."], "migration_barrier_eV": {"r2SCAN": 0.62, "HSE06": 0.64}, "r2SCAN_barrier_is_for_travel": "along [0 0 1]", "directions": {"about": "These are r²SCAN's as relaxed, and those by extent count from form A. Directions and planes are in the conventional cell, and stand for their equivalents, which together may span more dimensions than one path does. All but the lowest had a lighter search, and so are upper bounds.", "r2SCAN_barriers_by_extent_of_travel_eV": {"along [0 0 1]": 0.62, "in all three dimensions": 1.49}}, "path": {"about": "Structures and energies here are r²SCAN's as relaxed, before the final single points, and energies count from form A. A letter stands for all of a form's copies by symmetry, and a hop may be taken either way. Up to five of the lowest forms are listed, with those on the path. Other atoms than those named may lie well off their sites.", "forms": {"A": {"r2SCAN_energy_eV": 0.0, "is": "Ru between the sites. Nearest to the guest are 4 O at 2.08 to 2.23 Å."}, "B": {"r2SCAN_energy_eV": 0.33, "is": "Ru between the sites. Nearest to the guest are 5 O at 2.01 to 2.37 Å."}, "C": {"r2SCAN_energy_eV": 0.41, "is": "Ru between the sites. Nearest to the guest are 5 O at 2.02 to 2.46 Å."}, "D": {"r2SCAN_energy_eV": 0.55, "is": "Ru between the sites. Nearest to the guest are 5 O at 2.10 to 2.32 Å and 1 Ge at 2.57 Å."}, "E": {"r2SCAN_energy_eV": 0.56, "is": "Ru between the sites. Nearest to the guest are 4 O at 1.94 to 2.20 Å."}}, "hops": [{"hop": 1, "between": ["B", "A"], "largest_moves": "Ru by 1.1 Å", "r2SCAN_energies_along_it_eV": [0.33, 0.39, 0.62, 0.15, 0.0], "is_the_highest": true, "its_moments_or_occupations_change_on_the_way": true}, {"hop": 2, "between": ["A", "B"], "largest_moves": "Ru by 1.5 Å", "r2SCAN_energies_along_it_eV": [0.0, 0.16, 0.52, 0.41, 0.4, 0.33]}], "a_sequence_of_hops_that_repeats": [1, 2], "at_the_highest_saddle": "Nearest to the guest are 5 O at 2.00 to 2.39 Å."}, "other_spins_with_energies_over_this_lowest_form": [{"unpaired_electrons": 4, "lowest_form_eV": {"r2SCAN": 0.18, "HSE06": 0.19}, "top_of_its_path_eV": {"r2SCAN": 0.44, "HSE06": 0.42}}, {"unpaired_electrons": 0, "is_a_closed_shell": true, "lowest_form_eV": {"r2SCAN": 0.24, "HSE06": 0.2}, "top_of_its_path_eV": {"r2SCAN": 0.92, "HSE06": 0.88}}], "r2SCAN_as_relaxed_by_sites_in_the_supercell_eV": {"72": 0.54, "243": 0.62, "72, for the larger cell's form and saddle": 0.54}, "structures": {"about": "The cells are the host's r²SCAN ones. The atoms are those within 4.5 Å of the guest, in Å from it, as r²SCAN relaxed them. The saddle needn't lie beside the lowest form.", "space_group": "P3_121 (152)", "conventional_cell_ang": [[4.986, 0.0, 0.0], [-2.493, 4.318, 0.0], [0.0, 0.0, 5.677]], "supercell_ang": [[-7.48, 12.955, 0.0], [-7.48, -12.955, 0.0], [0.0, 8.637, 17.032]], "lowest_form": ["Ru 0.00 0.00 0.00", "O -1.71 -1.07 -0.51", "O 1.78 0.95 0.51", "O -1.17 -0.13 1.90", "O 0.70 0.96 -1.89", "O 0.62 -2.16 -1.46", "O 1.56 -1.62 1.47", "Ge -2.66 -0.57 0.95", "Ge 1.83 2.02 -0.94", "O -1.69 1.93 -1.37", "O -0.82 2.43 1.37", "Ge -1.01 -2.66 -1.02", "Ge 2.81 -0.46 1.03", "Ge -0.84 1.35 -2.79", "Ge -0.74 1.40 2.79", "O -1.42 -0.19 -3.34", "O 0.88 1.13 3.34", "O -3.59 0.79 0.45", "O 1.12 3.50 -0.45", "O -1.05 -3.57 0.44", "O 3.62 -0.87 -0.44", "Ge -3.40 1.85 -0.95", "Ge 0.10 3.87 0.95", "Ge 1.59 -2.84 -2.81", "Ge 1.67 -2.79 2.81", "O -3.60 -1.83 1.60", "O 3.39 2.21 -1.60", "O -1.80 -3.29 -2.41", "O 3.75 -0.09 2.41"], "highest_saddle": ["Ru 0.00 0.00 0.00", "O -1.63 -1.14 0.26", "O 1.78 0.90 0.87", "O 0.65 -1.96 -0.76", "O -1.36 1.71 -0.65", "O 1.07 1.35 -1.65", "Ge -0.60 1.50 -2.29", "Ge -0.93 -2.72 -0.29", "Ge 2.03 2.17 -0.39", "O -1.19 -0.03 -2.84", "Ge -2.50 -0.52 1.75", "O -1.24 -0.06 2.86", "O 1.69 -1.65 2.06", "O -0.70 2.49 2.00", "Ge 2.81 -0.38 1.62", "Ge -3.12 1.84 -0.26", "O -3.43 0.79 1.11", "Ge 1.71 -2.64 -2.11", "Ge -0.66 1.50 3.46", "O 1.30 3.60 0.23", "O 3.80 -0.78 0.26", "O -0.90 -3.64 1.14", "O -1.66 -3.24 -1.75", "O 1.60 -1.54 -3.45", "Ge 0.24 3.91 1.61", "O 0.98 1.27 3.98", "O 3.65 2.34 -0.89", "O -3.89 1.30 -1.72", "O -0.88 2.72 -3.47"]}, "notes_on_the_results": {"doubts": ["If the spin changes on the way, to 4 unpaired electrons, the barrier in r²SCAN could be as low as 0.44 eV. The crossing between the spins wasn't calculated.", "If the spin changes on the way, to 4 unpaired electrons, the barrier in HSE06 could be as low as 0.42 eV. The crossing between the spins wasn't calculated."]}, "warnings_in_any_run_including_those_set_aside": {"cutoff_below_recommended": "The cutoff of 420 eV is below the recommended 500 eV.", "changed_orbitals": "An atom's p, d or f electrons moved to other orbitals or atoms between two SCF runs.", "changed_spin": "The magnetic moment of an atom or the cell changed by 0.9 Bohr magnetons between two SCF runs.", "neb_electronic_states": "The barrier may be based on energies from two different electronic states.", "neb_end_point": "The last end point is at least 0.063 eV higher than another geometry on the same side of the energy maximum, so the barrier from this end point is underestimated.", "barrier_in_doubt": "The path is highest at an end point, so it has no barrier, to the accuracy of force_tolerance.", "lost_moment": "An atom or the cell lost its initial magnetic moment."}, "run_times": ["a first look at one charge, with several r²SCAN relaxations side by side, in our DFT code (73 atoms): 328 s on 16 vCPUs (AMD EPYC).", "a stretch of the search, which is many r²SCAN relaxations and elastic bands, in our DFT code, 17 runs (73 to 244 atoms): 1,723 to 8,340 s each on 16 vCPUs (AMD EPYC, Intel Xeon).", "r²SCAN single point, in our DFT code, 12 runs (73 atoms): 9 to 31 s each on 16 vCPUs (AMD EPYC).", "r²SCAN single point, at the higher cutoff and on the finer mesh, in our DFT code, 14 runs (244 atoms): 76 to 413 s each on 16 vCPUs (AMD EPYC, Intel Xeon).", "relaxations in r²SCAN and then in HSE06, in our DFT code, 6 runs (73 atoms): 65 to 229 s each on 16 vCPUs (AMD EPYC).", "elastic bands in r²SCAN and then in HSE06, with their ends' relaxations, in our DFT code, 8 runs (73 atoms): 424 to 2,959 s each on 16 vCPUs (AMD EPYC).", "HSE06 single point, in our DFT code, 3 runs (73 atoms): 54 to 153 s each on 16 vCPUs (AMD EPYC).", "r²SCAN single points that test a closed shell against spin-polarised states, in our DFT code (244 atoms): 625 s on 16 vCPUs (AMD EPYC).", "r²SCAN and HSE06 single points that test a closed shell against spin-polarised states, in our DFT code, 2 runs (73 atoms): 588 to 706 s each on 16 vCPUs (AMD EPYC)."]}